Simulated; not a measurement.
{"series": "Y through openings in monolayer h-BN", "what_changes": "the opening", "about": "These values are gathered from the members' own records, and the series may have further members that aren't given here. A pair of members is compared in the methods that have both. The methods disagree on it if two put it in opposite orders, each by more than any stated margin, and it's otherwise too close to tell if one is within that margin. Signs are counted likewise. A percentage is null where the mean size is within the margin. Agreement between methods doesn't show that they're right.", "quantities": [{"quantity": "the barrier for one neutral atom to pass through, from where it lands on the upper face (0 where it falls into the opening; a low one can hide a deep trap, as it leaves out the energy to get away), in eV", "methods_and_checks": ["Plane-wave PAW DFT in our DFT code, on a neutral, free-standing sheet. r²SCAN+rVV10 (in TaS₂ and NbS₂, rev-vdW-DF2) relaxed the minima and paths, which the learned potential PET-MAD-S 1.6 proposed, and the other functionals are single points at its structures. The barriers are unchecked, as we found no measured one for a metal's passage through a known opening. Against related measurements, mostly on supported sheets or bulk crystals, r²SCAN+rVV10 missed two of our marks. Taking a top under the free atom's energy plus 0.3 eV as passable, it gave 4 of 5 reported outcomes (3 of them inferred with DFT's help), but not the only one that was blocked, Au at bilayer silica. For K on graphene it gave a binding 46% (0.46 eV) stronger, and a height just over 7% lower, than those on graphite, against marks of 25% and 7%. It met our marks on 6 bond lengths in graphene's holes (1.2% off on average; 4 are EXAFS fits of N-doped carbon powders) and on adatoms' sites and magnetism (5 of 6 right, but not Co's site). The search can miss a lower path or minimum. A second one, with other random starts and twice the effort, moved 5 of 58 random cases' barriers by over 0.1 eV: one down by 0.4 eV (53%), and four up by 8 to 14%. Another learned potential led DFT to a barrier over 0.1 eV lower in 2 of 27 (by 4 to 5%), and to such a deeper minimum in 1 of 28 (by 7% of its binding). Cells about twice as large moved 10 barriers by 0.05 eV on average (1.5% of their mean, but 45% of the smallest), and their binding energies by up to 7%, though the cases that depend most on the k-mesh weren't among them. In 4 cases VASP, on the same structures, differed by up to 0.02 eV in the barrier (at most 8%) and up to 0.13 eV in the binding energy (29% of that one)."], "members": [{"member": "a 21.8° tilt boundary of pentagons and heptagons, with B–B bonds", "r²SCAN+rVV10": 4.45, "HSE06+rVV10": 4.77, "rev-vdW-DF2": 4.47, "RPBE": 3.92}, {"member": "a 21.8° tilt boundary of pentagons and heptagons, with N–N bonds", "note": "A trap lies on the path, out of which the atom has to climb about 3.3 eV in r²SCAN+rVV10, more than the barrier from above. On the way from below the atom meets a trap, out of which it has to climb about 3.4 eV in r²SCAN+rVV10, more than the barrier from that side. The highest hop stays outside the sheet, on one face, so the crossing itself is easier than the barrier.", "r²SCAN+rVV10": 0.38, "HSE06+rVV10": 0.33, "rev-vdW-DF2": 0.4, "RPBE": 0.5}, {"member": "no defect", "r²SCAN+rVV10": 6.1, "HSE06+rVV10": 6.37, "rev-vdW-DF2": 5.86, "RPBE": 5.42}, {"member": "a single B vacancy", "note": "In r²SCAN+rVV10 the opening holds the atom 10.9 eV more tightly than the perfect sheet does, so getting away costs more than passing.", "r²SCAN+rVV10": 3.36, "HSE06+rVV10": 3.33, "rev-vdW-DF2": 3.37, "RPBE": 3.25}, {"member": "a single B vacancy whose 3 rim atoms are replaced by O", "r²SCAN+rVV10": 2.33, "HSE06+rVV10": 2.5, "rev-vdW-DF2": 2.14, "RPBE": 1.81}, {"member": "a single N vacancy", "note": "In r²SCAN+rVV10 the cell's moment is 2 μB at the upper landing and 0 at the top, so the barrier assumes that the spin changes freely on the way. Another proposed path gave no reliable top, and could be lower.", "r²SCAN+rVV10": 3.41, "HSE06+rVV10": 3.55, "rev-vdW-DF2": 3.36, "RPBE": 3.14}, {"member": "a divacancy", "note": "In r²SCAN+rVV10 the opening holds the atom 7.9 eV more tightly than the perfect sheet does, so getting away costs more than passing.", "r²SCAN+rVV10": 2.09, "HSE06+rVV10": 2.1, "rev-vdW-DF2": 2.24, "RPBE": 2.19}, {"member": "a four-atom hole (one B and its three neighbours)", "note": "In r²SCAN+rVV10 the opening holds the atom 2.2 eV more tightly than the perfect sheet does, so getting away costs more than passing.", "r²SCAN+rVV10": 0.06, "HSE06+rVV10": 0.03, "rev-vdW-DF2": 0.04, "RPBE": 0.11}, {"member": "a four-atom hole (one N and its three neighbours)", "note": "A negative barrier means that those single points put the top's structure under the landing's, so that they show no barrier at that structure. In r²SCAN+rVV10 the opening holds the atom 12.7 eV more tightly than the perfect sheet does, so getting away costs more than passing.", "r²SCAN+rVV10": 0.01, "HSE06+rVV10": -0.01, "rev-vdW-DF2": 0.0, "RPBE": -0.02}, {"member": "a four-atom hole (one N and its three neighbours) whose 6 rim atoms are replaced by O", "note": "In r²SCAN+rVV10 the opening holds the atom 1.4 eV more tightly than the perfect sheet does, so getting away costs more than passing.", "r²SCAN+rVV10": 0.21, "HSE06+rVV10": 0.28, "rev-vdW-DF2": 0.29, "RPBE": 0.25}, {"member": "a four-atom hole (one N and its three neighbours) whose 6 rim atoms each carry one H", "r²SCAN+rVV10": 0.76, "HSE06+rVV10": 0.89, "rev-vdW-DF2": 0.7, "RPBE": 1.04}, {"member": "a six-atom hole (one ring)", "note": "From above the atom relaxes as far as it does from below, so no barrier was found on the way in. What holds it back is the depth of its minimum. In r²SCAN+rVV10 the opening holds the atom 7.9 eV more tightly than the perfect sheet does, so getting away costs more than passing.", "r²SCAN+rVV10": 0.0}, {"member": "a six-atom hole (one ring) whose 6 rim atoms each carry one H", "note": "In r²SCAN+rVV10 the cell's moment is 1 μB at the upper landing and 3 at the top, so the barrier assumes that the spin changes freely on the way.", "r²SCAN+rVV10": 0.59, "HSE06+rVV10": 0.76, "rev-vdW-DF2": 0.76, "RPBE": 0.61}], "agreement": {"margin": 0.1, "all methods": {"on_each_member's_sign": {"agree": 10, "disagree": 0, "too_close_to_tell": 2}, "on_each_pair's_order": {"agree": 61, "disagree": 2, "too_close_to_tell": 3}}, "HSE06+rVV10 against r²SCAN+rVV10": {"on_each_member's_sign": {"agree": 10, "disagree": 0, "too_close_to_tell": 2}, "on_each_pair's_order": {"agree": 63, "disagree": 0, "too_close_to_tell": 3}, "mean_difference": 0.0958, "mean_absolute_difference_as_percent_of_the_mean_size": 5.9, "mean_absolute_difference_in_changes_between_members_as_percent_of_their_mean_size": 6.4}, "rev-vdW-DF2 against r²SCAN+rVV10": {"on_each_member's_sign": {"agree": 10, "disagree": 0, "too_close_to_tell": 2}, "on_each_pair's_order": {"agree": 62, "disagree": 0, "too_close_to_tell": 4}, "mean_difference": -0.01, "mean_absolute_difference_as_percent_of_the_mean_size": 4.3, "mean_absolute_difference_in_changes_between_members_as_percent_of_their_mean_size": 6.0}, "RPBE against r²SCAN+rVV10": {"on_each_member's_sign": {"agree": 10, "disagree": 0, "too_close_to_tell": 2}, "on_each_pair's_order": {"agree": 63, "disagree": 1, "too_close_to_tell": 2}, "mean_difference": -0.127, "mean_absolute_difference_as_percent_of_the_mean_size": 11.6, "mean_absolute_difference_in_changes_between_members_as_percent_of_their_mean_size": 15.2}}}, {"quantity": "the atom's binding energy in the deepest minimum that was found at the opening with the sheet's atoms in their places, from the free atom (positive where it binds), in eV", "methods_and_checks": ["Plane-wave PAW DFT in our DFT code, on a neutral, free-standing sheet. r²SCAN+rVV10 (in TaS₂ and NbS₂, rev-vdW-DF2) relaxed the minima and paths, which the learned potential PET-MAD-S 1.6 proposed, and the other functionals are single points at its structures. The barriers are unchecked, as we found no measured one for a metal's passage through a known opening. Against related measurements, mostly on supported sheets or bulk crystals, r²SCAN+rVV10 missed two of our marks. Taking a top under the free atom's energy plus 0.3 eV as passable, it gave 4 of 5 reported outcomes (3 of them inferred with DFT's help), but not the only one that was blocked, Au at bilayer silica. For K on graphene it gave a binding 46% (0.46 eV) stronger, and a height just over 7% lower, than those on graphite, against marks of 25% and 7%. It met our marks on 6 bond lengths in graphene's holes (1.2% off on average; 4 are EXAFS fits of N-doped carbon powders) and on adatoms' sites and magnetism (5 of 6 right, but not Co's site). The search can miss a lower path or minimum. A second one, with other random starts and twice the effort, moved 5 of 58 random cases' barriers by over 0.1 eV: one down by 0.4 eV (53%), and four up by 8 to 14%. Another learned potential led DFT to a barrier over 0.1 eV lower in 2 of 27 (by 4 to 5%), and to such a deeper minimum in 1 of 28 (by 7% of its binding). Cells about twice as large moved 10 barriers by 0.05 eV on average (1.5% of their mean, but 45% of the smallest), and their binding energies by up to 7%, though the cases that depend most on the k-mesh weren't among them. In 4 cases VASP, on the same structures, differed by up to 0.02 eV in the barrier (at most 8%) and up to 0.13 eV in the binding energy (29% of that one)."], "members": [{"member": "a 21.8° tilt boundary of pentagons and heptagons, with B–B bonds", "r²SCAN+rVV10": 1.92, "HSE06+rVV10": 1.95, "rev-vdW-DF2": 1.97, "RPBE": 1.16}, {"member": "a 21.8° tilt boundary of pentagons and heptagons, with N–N bonds", "r²SCAN+rVV10": 3.79, "HSE06+rVV10": 3.5, "rev-vdW-DF2": 3.72, "RPBE": 3.4}, {"member": "no defect", "r²SCAN+rVV10": 0.61, "HSE06+rVV10": 0.53, "rev-vdW-DF2": 0.57, "RPBE": -0.05}, {"member": "a single B vacancy", "r²SCAN+rVV10": 11.51, "HSE06+rVV10": 11.79, "rev-vdW-DF2": 11.53, "RPBE": 10.83}, {"member": "a single B vacancy whose 3 rim atoms are replaced by O", "r²SCAN+rVV10": 1.31, "HSE06+rVV10": 1.2, "rev-vdW-DF2": 1.28, "RPBE": 0.46}, {"member": "a single N vacancy", "note": "Another proposed path gave no reliable top, and could be lower.", "r²SCAN+rVV10": 2.41, "HSE06+rVV10": 2.44, "rev-vdW-DF2": 2.43, "RPBE": 1.83}, {"member": "a divacancy", "r²SCAN+rVV10": 8.51, "HSE06+rVV10": 8.67, "rev-vdW-DF2": 8.36, "RPBE": 7.66}, {"member": "a four-atom hole (one B and its three neighbours)", "r²SCAN+rVV10": 2.83, "HSE06+rVV10": 2.68, "rev-vdW-DF2": 2.6, "RPBE": 1.96}, {"member": "a four-atom hole (one N and its three neighbours)", "r²SCAN+rVV10": 13.32, "HSE06+rVV10": 12.94, "rev-vdW-DF2": 12.03, "RPBE": 11.03}, {"member": "a four-atom hole (one N and its three neighbours) whose 6 rim atoms are replaced by O", "r²SCAN+rVV10": 2.05, "HSE06+rVV10": 1.77, "rev-vdW-DF2": 2.03, "RPBE": 1.02}, {"member": "a four-atom hole (one N and its three neighbours) whose 6 rim atoms each carry one H", "r²SCAN+rVV10": 0.67, "HSE06+rVV10": 0.64, "rev-vdW-DF2": 0.66, "RPBE": -0.07}, {"member": "a six-atom hole (one ring)", "r²SCAN+rVV10": 8.52, "HSE06+rVV10": 8.31, "rev-vdW-DF2": 8.01, "RPBE": 7.62}, {"member": "a six-atom hole (one ring) whose 6 rim atoms each carry one H", "r²SCAN+rVV10": 1.03, "HSE06+rVV10": 0.88, "rev-vdW-DF2": 1.01, "RPBE": 0.36}], "agreement": {"margin": 0.1, "all methods": {"on_each_member's_sign": {"agree": 11, "disagree": 0, "too_close_to_tell": 2}, "on_each_pair's_order": {"agree": 74, "disagree": 1, "too_close_to_tell": 3}}, "HSE06+rVV10 against r²SCAN+rVV10": {"on_each_member's_sign": {"agree": 13, "disagree": 0}, "on_each_pair's_order": {"agree": 75, "disagree": 1, "too_close_to_tell": 2}, "mean_difference": -0.0908, "mean_absolute_difference_as_percent_of_the_mean_size": 3.7, "mean_absolute_difference_in_changes_between_members_as_percent_of_their_mean_size": 4.5}, "rev-vdW-DF2 against r²SCAN+rVV10": {"on_each_member's_sign": {"agree": 13, "disagree": 0}, "on_each_pair's_order": {"agree": 75, "disagree": 0, "too_close_to_tell": 3}, "mean_difference": -0.175, "mean_absolute_difference_as_percent_of_the_mean_size": 4.2, "mean_absolute_difference_in_changes_between_members_as_percent_of_their_mean_size": 6.6}, "RPBE against r²SCAN+rVV10": {"on_each_member's_sign": {"agree": 11, "disagree": 0, "too_close_to_tell": 2}, "on_each_pair's_order": {"agree": 74, "disagree": 1, "too_close_to_tell": 3}, "mean_difference": -0.867, "mean_absolute_difference_as_percent_of_the_mean_size": 19.3, "mean_absolute_difference_in_changes_between_members_as_percent_of_their_mean_size": 8.4}}}]}